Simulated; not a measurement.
{"formula": "MgInSn2", "space_group": "P4/mmm", "property": "relaxed structure and formation energy", "method": {"name": "r²SCAN", "program": "dft", "known_error": "On alloys and other crystals with few anions or none in our tests, it missed measured formation enthalpies by 0.05 eV per atom and volumes by 1.5% on average. Its competing phases and elements may have used any of our builds. Put on one zero, their energies agreed within 0.13 meV per atom in nine of ten, but about one magnetic run in fifty ended in another state."}, "notes": ["A learned potential took the relaxation's first steps, and DFT finished it. No distortion of lower symmetry was looked for, except any that an order of spins or orbitals brings, so the crystal may be unstable against one.", "The values with spin–orbit coupling rest on a further run, with no atom moved. All the others leave it out.", "The hull is built from a list of measured and predicted phases of these elements, in the same method. Most of those were relaxed by a learned potential and then loosely by DFT, which in a few left the potential's cell as it was.", "The states at the Fermi level are averaged over about 0.1 eV.", "The formation energy is relative to hcp Mg, tetragonal In and grey Sn.", "r²SCAN puts grey tin, the reference for Sn, about 0.1 eV per atom too far below white tin, the metal (against the real difference in Mehl et al., arXiv:2010.07168). So a metal's formation energy can be about 0.1 eV too high for each Sn atom, as our fit to measured intermetallics also finds, with a wide scatter. That changes its energy above the hull only where elemental Sn is a competing phase."], "caution": "Some of these results are doubtful; see the notes after them.", "structure": {"cell": {"a": 4.764, "c": 4.422}, "sites": [["Mg", "1a", 0, 0, 0], ["In", "1c", 0.5, 0.5, 0], ["Sn", "2e", 0, 0.5, 0.5]], "relaxed_in": "r²SCAN", "before_relaxation": {"source": "a calculated one from the Alexandria database", "space_group": "P4/mmm", "cell": {"a": 4.64, "c": 4.794}, "sites": [["Mg", "1a", 0, 0, 0], ["In", "1c", 0.5, 0.5, 0], ["Sn", "2e", 0, 0.5, 0.5]]}}, "values": {"formation_energy_eV_per_atom": 0.035, "energy_above_hull_meV_per_atom": 133, "cohesive_energy_eV_per_atom": 2.62, "band_gap_eV": 0.0, "states_at_fermi_level_per_eV_per_atom": 0.45, "unenhanced_sommerfeld_coefficient_mJ_per_K2_per_mol_of_atoms": 1.07, "density_g_per_cm3": 6.23, "volume_Å3_per_atom": 25.09, "magnetic_order": "none", "formation_energy_with_spin_orbit_eV_per_atom": 0.037, "band_gap_with_spin_orbit_eV": 0.0, "states_at_fermi_level_with_spin_orbit_per_eV_per_atom": 0.46, "dimensions_of_bonding": 3, "is_polar": false, "nearest_neighbours_Å": {"In–Sn": 3.25, "Mg–Sn": 3.25}, "neighbours": {"Mg": "8 Sn at 3.25 Å and 4 In at 3.37 Å [cuboctahedron]", "In": "8 Sn at 3.25 Å and 4 Mg at 3.37 Å", "Sn": "4 Mg at 3.25 Å, 4 In at 3.25 Å and 4 Sn at 3.37 Å [cuboctahedron]"}, "lowest_mixture_of_other_formulas": [{"formula": "Mg2Sn", "space_group": "Fm-3m", "share_of_atoms": 0.375, "formation_energy_eV_per_atom": -0.26, "structure_is_from": "the Materials Project"}, {"formula": "Sn", "share_of_atoms": 0.375}, {"formula": "In", "share_of_atoms": 0.25}], "energy_above_that_mixture_meV_per_atom": 133}, "notes_on_the_results": {"notes": ["In a separate calculation of its elastic constants at 0 K, a strain lowered the structure's energy, so it came out mechanically unstable. These values are for it undistorted.", "Another structure of this formula, one from Alexandria in space group Cmmm, lies 15 meV per atom below the crystal. That structure has a formation energy of 0.020 eV per atom and 25.2 Å³ per atom, and is listed with 4 atoms in its primitive cell. On its own mesh of k-points, that structure's gap is zero in r²SCAN.", "No moments survive from a start with parallel spins."]}, "run_times": {"relaxation_and_ground_state": ["The learned potential PET-MAD, first guess at the structure, which DFT may not use (4 atoms): 14 s on 4 vCPUs (AMD EPYC).", "r²SCAN single point, 3 runs (4 atoms): from 5 s (320 k-points, light settings) to 7 s (320 k-points, spin-polarised, light settings) on 4 vCPUs (Intel Xeon), summing to 19 s.", "r²SCAN relaxation (4 atoms, 360 k-points, 6 steps): 18 s on 4 vCPUs (Intel Xeon).", "r²SCAN relaxation (4 atoms, 1,960 k-points, 7 steps): 13 s on 16 vCPUs (Intel Xeon).", "r²SCAN single point with band energies (4 atoms, 432 k-points, bands at 210 k-points): 15 s on 4 vCPUs (Intel Xeon).", "r²SCAN single point with density of states (4 atoms, 1,372 k-points): 20 s on 4 vCPUs (Intel Xeon).", "r²SCAN+SOC single point with density of states (4 atoms, 1,372 k-points): 16 s on 16 vCPUs (Intel Xeon).", "Together these used 13 vCPU-minutes."]}}